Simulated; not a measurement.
{"formula": "Y8Ge5Sb", "space_group": "I-4", "property": "relaxed structure and formation energy", "method": {"name": "r²SCAN", "program": "dft", "known_error": "On alloys and other crystals with few anions or none in our tests, it missed measured formation enthalpies by 0.05 eV per atom and volumes by 1.5% on average. Its competing phases and elements may have used any of our builds. Put on one zero, their energies agreed within 0.13 meV per atom in nine of ten, but about one magnetic run in fifty ended in another state."}, "notes": ["A learned potential took the relaxation's first steps, and DFT finished it. No distortion of lower symmetry was looked for, except any that an order of spins or orbitals brings, so the crystal may be unstable against one.", "The values with spin–orbit coupling rest on a further run, with no atom moved and the spins started along c. All the others leave it out.", "The hull is built from a list of measured and predicted phases of these elements, in the same method. Most of those were relaxed by a learned potential and then loosely by DFT, which in a few left the potential's cell as it was.", "In our tests the cohesive energies of 22 transition metals missed by 0.4 eV per atom on average, and a compound carries its elements' errors in proportion.", "The states at the Fermi level are averaged over about 0.1 eV.", "A label such as Y1 counts that element's sites, in the structure's order.", "The formation energy is relative to hcp Y (ferromagnetic in r²SCAN, unlike the real metal; the moments lower that metal by about 40 meV per Y atom), diamond Ge and rhombohedral Sb.", "Our list of phases has no other structure of this formula, so none was compared."], "caution": "Some of these results are doubtful; see the notes after them.", "values": {"formation_energy_eV_per_atom": -1.033, "energy_above_hull_meV_per_atom": 19, "cohesive_energy_eV_per_atom": 4.95, "band_gap_eV": 0.0, "states_at_fermi_level_per_eV_per_atom": 0.57, "unenhanced_sommerfeld_coefficient_mJ_per_K2_per_mol_of_atoms": 1.35, "density_g_per_cm3": 5.61, "volume_Å3_per_atom": 25.27, "magnetic_order": "ferromagnetic", "kind_of_order_is_decided_in_this_method": false, "net_moment_μB_per_formula_unit": 0.75, "formation_energy_with_spin_orbit_eV_per_atom": -1.034, "band_gap_with_spin_orbit_eV": 0.0, "states_at_fermi_level_with_spin_orbit_per_eV_per_atom": 0.57, "dimensions_of_bonding": 3, "is_polar": false, "nearest_neighbours_Å": {"Y–Ge": 2.87, "Y–Sb": 3.04}, "neighbours": {"Y1": "5 Ge at 2.87 to 3.33 Å, 1 Sb at 3.29 Å and 3 Y (1 at 3.46 and 2 at 3.55 Å)", "Y2": "5 Ge at 2.89 to 3.25 Å, 1 Sb at 3.04 Å and 3 Y (1 at 3.34, 1 at 3.46 and 1 at 3.55 Å)", "Ge1": "8 Y (4 at 2.91 and 4 at 3.23 Å)", "Ge2": "8 Y at 2.87 to 3.33 Å", "Sb": "8 Y (4 at 3.04 and 4 at 3.29 Å)"}, "lowest_mixture_of_other_formulas": [{"formula": "Y4Ge3", "space_group": "I-43d", "share_of_atoms": 0.667, "formation_energy_eV_per_atom": -1.013, "structure_is_by_analogy": true}, {"formula": "Y5Ge3", "space_group": "P6_3/mcm", "share_of_atoms": 0.191, "formation_energy_eV_per_atom": -0.927, "structure_is_from": "the Materials Project"}, {"formula": "YSb", "space_group": "Fm-3m", "share_of_atoms": 0.143, "formation_energy_eV_per_atom": -1.399, "structure_is_from": "the Materials Project"}], "energy_above_that_mixture_meV_per_atom": 19}, "structure": {"cell": {"a": 8.946, "c": 8.841}, "sites": [["Y", "8g", 0.0645, 0.3123, 0.9366], ["Y", "8g", 0.0685, 0.1733, 0.3133], ["Ge", "2a", 0, 0, 0], ["Ge", "8g", 0.129, 0.2502, 0.6244], ["Sb", "2c", 0, 0.5, 0.25]], "relaxed_in": "r²SCAN", "before_relaxation": {"source": "a calculated one from the Alexandria database", "space_group": "I-4", "cell": {"a": 8.955, "c": 8.869}, "sites": [["Y", "8g", 0.0652, 0.3132, 0.9372], ["Y", "8g", 0.0694, 0.1737, 0.3113], ["Ge", "2a", 0, 0, 0], ["Ge", "8g", 0.1283, 0.2496, 0.6238], ["Sb", "2c", 0, 0.5, 0.25]]}}, "notes_on_the_results": {"notes": ["The relaxed crystal is itself among the listed phases, one from Alexandria.", "The magnetic order is undecided, since no order with opposed spins was tried. DFT often gives a metal weak moments that the real one lacks, so this one's may not be real."]}, "run_times": {"relaxation_and_ground_state": ["The learned potential PET-MAD, first guess at the structure, which DFT may not use (14 atoms): 13 s on 4 vCPUs (Intel Xeon).", "r²SCAN single point, 6 runs (14 atoms): from 14 s (96 k-points, light settings) to 1.9 min (256 k-points, spin-polarised) on 4 vCPUs (Intel Xeon), summing to 3.9 min.", "r²SCAN relaxation (14 atoms, 108 k-points, spin-polarised, 5 steps): 1.7 min on 4 vCPUs (Intel Xeon 6975P-C).", "r²SCAN single point with band energies (14 atoms, 256 k-points, bands at 87 k-points, spin-polarised): 5 s on one H100 GPU.", "r²SCAN single point with density of states (14 atoms, 4×4×4 k-mesh, 8×8×8 k-mesh for the density of states, spin-polarised): 92 s on 4 vCPUs (Intel Xeon 6975P-C).", "r²SCAN+SOC single point with density of states (14 atoms, 4×4×4 k-mesh, 8×8×8 k-mesh for the density of states): 60 s on 16 vCPUs (AMD EPYC).", "Together these used 45 vCPU-minutes and 5 s of an H100."]}}